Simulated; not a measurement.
{"formula": "NaIrCdH6", "space_group": "F-43m", "property": "band gap", "method": {"name": "HSE06, without phonons or spin–orbit coupling, but for the values that name the coupling", "program": "dft", "known_error": "In our tests on nine compounds of Pd, Pt or Ir without moments, none an oxide, fluoride or chloride, HSE06 missed the measured gap by 0.3 eV on average, either way."}, "notes": ["If this gap lies between the filled and the empty d levels of Ir, excitations within that shell can absorb light far below it.", "HSE06's band edges were sought on its k-mesh, at points where the ground state's bands lie at or near their edges, and where its own levels pointed to a narrower gap. So a place that symmetry doesn't fix is usually taken from those bands, and is only rough.", "The change that spin–orbit coupling makes to the gap is from HSE06 made self-consistent with it.", "Coordinates of k are in the reciprocal axes of the conventional cell."], "structure": {"cell": {"a": 6.949}, "sites": [["Na", "4a", 0, 0, 0], ["Ir", "4c", 0.25, 0.25, 0.25], ["Cd", "4b", 0.5, 0.5, 0.5], ["H", "24g", 0.0112, 0.25, 0.25]], "relaxed_in": "r²SCAN", "starting_structure": "a calculated one, made by putting other elements into a structure from the Materials Project or the Crystallography Open Database and relaxing it with the learned potential PET-OMat"}, "values": {"band_gap_eV": 4.61, "gap_type": "indirect", "valence_top_at": "near k = (0.33, 0.33, 0)", "conduction_bottom_at": "near k = (0.81, 0, 0)", "least_direct_gap_eV": 5.15, "least_direct_gap_at": "near k = (0.81, 0, 0)", "band_gap_with_spin_orbit_eV": 4.58, "least_direct_gap_with_spin_orbit_eV": 4.88}, "ground_state": {"method": "r²SCAN", "program": "dft", "energy_above_hull_meV_per_atom": 0, "band_gap_eV": 3.96, "band_gap_with_spin_orbit_eV": 3.91, "magnetic_order": "none"}, "run_times": {"this_property": ["HSE06 single point with band energies, 2 runs (9 atoms, 4×4×4 k-mesh, bands at 3 k-points): 6 to 7 s each on 16 vCPUs (AMD EPYC).", "HSE06+SOC single point with band energies (9 atoms, 4×4×4 k-mesh, bands at 3 k-points): 30 s on 16 vCPUs (AMD EPYC).", "Together these used 11 vCPU-minutes."]}}